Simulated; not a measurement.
{"subject": "Diffusion of one Ta adatom on Si(111), with one H on each top Si atom", "series": ["Adatoms on Si(111), with one H on each top Si atom, in which the adatom changes"], "substrate": "The cell has H₁₈Si₅₄ and one adatom, in 11.53 × 11.53 Å at 120°, and is 25.5 Å high. The slab was cut from the bulk crystal, with 3 bilayers and an H-capped back. The lowest bilayer and its H are held. Its lattice constants are r²SCAN+rVV10's. The clean slab was relaxed in each semilocal method, also from one random shake, which found nothing lower by over 0.02 eV.", "method": {"r²SCAN+rVV10": "Plane-wave PAW in the DFT code, with a cutoff of 510 eV (the middle of a smooth one), 2 × 2 k-points centred on Γ, Gaussian smearing of 0.01 eV extrapolated to zero, and a dipole correction. Spin is collinear, with a free moment. Each site and saddle is converged to 0.03 eV/Å on DFT's own forces, and each saddle's DFT curvature along its path is negative or nearly zero, unless a doubt says otherwise. Forces had an SCF tolerance of 1e-6 eV an atom, which is looser than the default. Each energy had the default, and the program's search for lower electronic states.", "rev-vdW-DF2": "Converged in the same way in the same cell, with a cutoff of 510 eV. Its points began at r²SCAN+rVV10's, and it had no search of its own for other sites or paths.", "PBEsol": "Converged in the same way in the same cell, with a cutoff of 510 eV. r²SCAN+rVV10's points didn't give its barriers, so it had a search of its own, from those paths.", "HSE06+D3(BJ)": "Single points on r²SCAN+rVV10's structures, at 510 eV, with the search for lower electronic states. D3 has its published weights, under which its coefficients can jump along a path, so the barriers are HSE06's without it. Only each route's highest saddle was repeated.", "search": "The learned potential PET-MAD-S v1.6.0 and then PET-OMat-S v1.0.0, corrected to this case's 421 r²SCAN+rVV10 points, proposed the structures. From 8 unlike places it found 14 sites and traced 146 paths between sites. Exchange with the surface's atoms isn't covered. Every energy here is DFT's, but which sites a saddle joins, and the stability of each point in other directions, rest on that corrected potential. Two uncorrected potentials also relaxed starts on and between the surface's caps, and gave no new low site. Its last rounds also let routes stop at minima beneath the surface that lie above the lowest site, and those then count among its sites.", "left_out": "The energies have no zero-point or thermal part, and no spin–orbit coupling. The cell is neutral, and the surface has no defects but those named."}, "known_errors": ["Against 87 measured barriers on flat faces, mostly of metals, r²SCAN+rVV10's median error is 26% (0.08 eV), more often too high than too low, which misses our mark of 20%. Between cases that share an adatom or a substrate and differ by over 0.1 eV, it has the right order in 169 of 186 pairs, with a mean error of 47% of the mean difference. The measurements have errors too, and those of different laboratories sometimes differ severalfold. Only 9 of them aren't on metals (Ge(001), Si(001), TiO2(110), graphene), and there the median error is 31% (0.09 eV), or 26% in PBEsol.", "Against 26 measured adsorption energies of metal atoms, nearly all on metals, r²SCAN+rVV10's median error is 26% (0.53 eV; always guessing the measured median gives 15%), and it binds too strongly in 21. That misses our mark of 10%.", "A harder search from other starts, begun on another potential, was made for 19 random cases of this sort (4 slower ones, on the less symmetric faces above all, had not ended, and may do worse). It changed 1 of 18 barriers by over 0.03 eV (+0.12 eV), and 3 more had a value in only one of the searches. Rearranged structures are only met by chance, and it met one over 0.1 eV below the usual search's lowest in 4 of those cases. In one its lowest site was 0.1 eV (3%) lower.", "Thicker or wider slabs of this sort weren't tried with an adatom."], "meanings": "An adsorption energy is from the clean slab and the free atom, and is negative where the atom binds. A barrier for hopping is the highest saddle on the lowest route that was found from the adatom's lowest site to a copy of it, less that site's energy. A structure counts as rearranged, and not as a site, if an atom of the slab has left its place, or if the adatom lies over 2 Å below where it would touch the slab from above (by covalent radii). Hydrogen isn't counted in that height, and at a site the hydrogens may have turned, and one may have left its atom, by up to 4.2 Å.", "doubts": ["Some of these results are doubtful; see the notes after them."], "energies_eV": {"barrier for hopping, in the easiest direction": {"r²SCAN+rVV10": 0.561, "rev-vdW-DF2": 0.476, "HSE06": 0.606}, "adsorption energy": {"r²SCAN+rVV10": -4.462, "rev-vdW-DF2": -4.504, "PBEsol": -5.547, "HSE06+D3(BJ)": -4.361}, "adsorption energy in the rearranged structure": {"r²SCAN+rVV10": -4.902}}, "not_found": ["PBEsol has no barrier for hopping in the easiest direction, as its search ended with no route whose site and highest saddle it had both matched to converged ones."], "agreement_between_methods": ["The barrier for hopping spans 0.130 eV among these 3 methods, or 24% of their mean size.", "The adsorption energy spans 1.186 eV among these 4 methods, or 25% of their mean size.", "They agree on the sign of each energy that more than one of them gives."], "routes_in_r²SCAN+rVV10": {"barrier for hopping, in the easiest direction": "Routes of this height span the whole plane. On the corrected potential one of them has 3 moves, of 0.1, 0.3 and 4.0 Å, and advances by (-1.9, 3.3) Å. A move of under 0.3 Å is the surface's own rearrangement, such as a dimer's flip. At its highest saddle it is mostly the surface's atoms that move."}, "sites_and_saddles_in_r²SCAN+rVV10": {"lowest site": {"nearest_neighbours_A": "1 H at 1.77, 1 H at 2.05, 1 Si at 2.47, 1 Si at 2.49, 1 Si at 2.52, 1 Si at 2.59, 1 Si at 2.77, 1 Si at 2.86", "height_over_the_clean_slab's_outermost_atom_A": -0.66, "most_displaced_atom_of_the_slab": "H, by 2.94 Å, with its neighbours 1 Ta at 1.77 Å", "adatom's_Hirshfeld_moment_muB": 0.51, "cell's_moment_muB": 1.0, "highest_filled_and_lowest_empty_level_at_the_sampled_k_points_from_the_vacuum_eV": {"r²SCAN+rVV10": [-4.66, -4.24], "HSE06+D3(BJ)": [-4.84, -3.99]}, "atoms_around_the_adatom_A": "Ta 0.00 0.00 0.00; H 0.18 0.38 1.72; H -1.77 0.89 0.51; Si 2.37 0.68 -0.19; Si -0.01 -2.39 -0.68; Si -2.04 1.03 -1.08; Si 0.04 2.00 -1.65; Si 1.90 -1.26 -1.57; Si -1.93 -1.28 -1.67; H 3.45 0.14 0.72"}, "saddle of the hop": {"energy_over_the_lowest_site_eV": 0.561, "nearest_neighbours_A": "1 H at 1.76, 1 H at 1.84, 1 Si at 2.46, 1 Si at 2.48, 1 Si at 2.50, 1 Si at 2.58, 1 Si at 2.79, 1 Si at 2.81", "height_over_the_clean_slab's_outermost_atom_A": -0.69, "most_displaced_atom_of_the_slab": "H, by 2.27 Å, with its neighbours 1 Ta at 1.76 Å", "adatom's_Hirshfeld_moment_muB": 0.19, "cell's_moment_muB": 1.0, "highest_filled_and_lowest_empty_level_at_the_sampled_k_points_from_the_vacuum_eV": {"r²SCAN+rVV10": [-5.2, -4.91], "HSE06+D3(BJ)": [-5.36, -4.76]}, "adatom's_rough_share_of_the_motion_along_the_path": 0.05, "atoms_around_the_adatom_A": "Ta 0.00 0.00 0.00; H -0.06 0.32 1.73; H 0.92 -1.33 0.87; Si -2.13 1.07 -0.62; Si 0.02 -2.32 -0.86; Si 2.39 0.73 -0.20; Si -0.10 2.06 -1.56; Si -1.98 -1.14 -1.60; Si 1.96 -1.18 -1.62; H 3.48 0.16 0.67"}, "other site 1": {"energy_over_the_lowest_site_eV": 0.017, "nearest_neighbours_A": "1 H at 1.76, 2 H at 1.93, 2 Si at 2.44, 1 Si at 2.46, 1 Si at 2.78, 2 Si at 2.86", "height_over_the_clean_slab's_outermost_atom_A": -0.59, "most_displaced_atom_of_the_slab": "H, by 2.92 Å, with its neighbours 1 Ta at 1.76 Å", "adatom's_Bader_charge_e": 1.18, "adatom's_Hirshfeld_moment_muB": 0.42, "cell's_moment_muB": 1.0, "highest_filled_and_lowest_empty_level_at_the_sampled_k_points_from_the_vacuum_eV": {"r²SCAN+rVV10": [-4.48, -4.19]}, "atoms_around_the_adatom_A": "Ta 0.00 0.00 0.00; H 0.00 0.37 1.72; H 1.76 0.56 0.55; H -1.76 0.57 0.55; Si 1.96 0.99 -1.08; Si -1.96 0.99 -1.08; Si 0.00 -2.38 -0.61; Si 0.00 2.18 -1.74; Si -1.89 -1.28 -1.72; Si 1.89 -1.29 -1.71"}, "other site 2": {"energy_over_the_lowest_site_eV": 0.113, "nearest_neighbours_A": "1 H at 1.76, 1 H at 2.12, 1 Si at 2.44, 1 Si at 2.48, 2 Si at 2.52, 1 Si at 2.79, 1 Si at 2.83", "height_over_the_clean_slab's_outermost_atom_A": -0.73, "most_displaced_atom_of_the_slab": "H, by 2.53 Å, with its neighbours 1 Ta at 1.76 Å", "adatom's_Bader_charge_e": 1.22, "adatom's_Hirshfeld_moment_muB": 0.54, "cell's_moment_muB": 1.0, "highest_filled_and_lowest_empty_level_at_the_sampled_k_points_from_the_vacuum_eV": {"r²SCAN+rVV10": [-4.74, -4.22]}, "atoms_around_the_adatom_A": "Ta 0.00 0.00 0.00; H -0.31 0.08 1.74; H 1.76 1.01 0.64; Si 0.23 -2.38 -0.50; Si -1.83 1.66 -0.20; Si -1.69 -1.10 -1.50; Si 2.05 1.14 -0.92; Si 0.06 2.31 -1.57; Si 2.03 -1.18 -1.57; H -1.84 2.88 0.70"}, "other site 3": {"energy_over_the_lowest_site_eV": 0.79, "nearest_neighbours_A": "1 H at 1.79, 1 H at 1.98, 1 Si at 2.41, 1 Si at 2.49, 1 Si at 2.55, 1 Si at 2.86", "height_over_the_clean_slab's_outermost_atom_A": -0.12, "most_displaced_atom_of_the_slab": "H, by 2.62 Å, with its neighbours 1 Ta at 1.79 Å", "adatom's_Hirshfeld_moment_muB": 0.64, "cell's_moment_muB": 1.0, "highest_filled_and_lowest_empty_level_at_the_sampled_k_points_from_the_vacuum_eV": {"r²SCAN+rVV10": [-4.7, -4.14]}, "atoms_around_the_adatom_A": "Ta 0.00 0.00 0.00; H 0.80 0.84 1.37; H -1.71 -0.99 0.00; Si -0.14 -0.15 -2.40; Si 1.77 -1.22 -1.26; Si -0.09 2.41 -0.84; Si -2.02 -1.24 -1.59; H -0.09 3.50 0.21"}, "rearranged structure": {"energy_over_the_lowest_site_eV": -0.44, "nearest_neighbours_A": "1 H at 1.78, 1 H at 1.92, 1 H at 1.95, 1 Si at 2.44, 1 Si at 2.45, 1 Si at 2.49, 1 Si at 2.82, 2 Si at 2.85", "height_over_the_clean_slab's_outermost_atom_A": -0.49, "most_displaced_atom_of_the_slab": "H, by 2.81 Å, with its neighbours 1 H at 0.84, 1 Ta at 1.95 Å", "adatom's_Bader_charge_e": 1.21, "adatom's_Hirshfeld_moment_muB": 0.58, "cell's_moment_muB": 1.0, "highest_filled_and_lowest_empty_level_at_the_sampled_k_points_from_the_vacuum_eV": {"r²SCAN+rVV10": [-4.29, -3.82]}, "atoms_around_the_adatom_A": "Ta 0.00 0.00 0.00; H 0.90 -0.59 1.42; H -0.17 0.58 1.82; H -0.73 1.09 1.44; Si 1.96 1.15 -0.90; Si -0.02 -2.29 -0.88; Si -1.98 1.14 -1.00; Si 1.89 -1.08 -1.79; Si -1.91 -1.10 -1.80; Si 0.00 2.20 -1.82"}}, "in_the_other_searches": {"PBEsol": {"lowest site": {"nearest_neighbours_A": "1 H at 1.77, 2 H at 1.90, 2 Si at 2.44, 1 Si at 2.45, 1 Si at 2.77, 2 Si at 2.82", "size_of_the_adatom's_moment_muB": 0.0}}}, "clean_surface": {"band_edges_on_a_Γ_centred_3x3_mesh_from_the_vacuum_eV": {"r²SCAN+rVV10": [-4.92, -3.63], "HSE06+D3(BJ)": [-5.15, -3.44]}, "the_same_at_the_k_points_of_the_adatom's_runs,_which_can_miss_the_edges": {"r²SCAN+rVV10": [-4.92, -3.63], "HSE06+D3(BJ)": [-5.15, -3.44]}}, "free_atom": {"moment_muB": {"r²SCAN+rVV10": 3.0, "rev-vdW-DF2": 3.0, "PBEsol": 3.0, "HSE06+D3(BJ)": 3.0}}, "notes_on_the_results": {"doubts": ["The search in PBEsol stopped at its limit of paths or time, with rival routes untraced, so a barrier may be too high, and the direction that is called the easiest is only the easiest that was found.", "r²SCAN+rVV10 converged on a lower minimum than the one given, which the search's last paths don't include, so it may have missed a lower site.", "The search met a structure in which the atom has gone beneath the surface, or displaced or reacted with its atoms, and which is 0.44 eV lower in r²SCAN+rVV10 and 0.64 eV lower in PBEsol. So any barriers are those of a metastable adatom, and the barrier to that structure, which wasn't calculated, may be lower.", "In r²SCAN+rVV10 a path between sites that is lower than the hop leads down into a rearranged structure, on the corrected potential. It wasn't counted as a hop, so the atom may well sink or react before it hops, and no rates are given.", "At the lowest site one Si–H bond has gone from 1.50 to 3.67 Å, with that H 1.77 Å from the adatom. So the adsorption energy includes a partial or whole reaction with the surface, and a hop may break and remake such bonds. Routes on which the atom carries that H away weren't counted, and may be far easier."]}, "run_times": ["r²SCAN+rVV10 relaxation of a clean slab (72 atoms): 49 s on 16 vCPUs (AMD EPYC).", "search for sites and paths on the learned potential PET-MAD-S v1.6.0 (73 atoms): 643 s on 8 vCPUs (AMD EPYC).", "r²SCAN+rVV10 single points that steer the search in the DFT code, 68 runs (73 atoms): 56 to 443 s each on 16 vCPUs (AMD EPYC, AMD EPYC 9755, Intel Xeon, Intel Xeon 6975P-C, Intel Xeon Platinum 8488C).", "search for sites and paths on the learned potential PET-OMat-S v1.0.0, corrected to the DFT points so far (73 atoms): 2,148 s on 8 vCPUs (AMD EPYC).", "search for sites and paths on the learned potential PET-OMat-S v1.0.0, corrected to the DFT points so far, 27 runs (73 atoms): 1,931 to 10,655 s each on 16 vCPUs (AMD EPYC, Intel Xeon).", "r²SCAN+rVV10 points that settle a minimum, and its search for lower states, in the DFT code, 9 runs (73 atoms): 186 to 862 s each on 16 vCPUs (AMD EPYC, AMD EPYC 9755, Intel Xeon, Intel Xeon 6975P-C).", "r²SCAN+rVV10 points that settle a saddle, and its search for lower states, in the DFT code, 19 runs (73 atoms): 161 to 1,257 s each on 16 vCPUs (AMD EPYC, AMD EPYC 9755, Intel Xeon, Intel Xeon 6975P-C).", "search for sites between the caps, on the learned potential PET-MAD-S v1.6.0 (73 atoms): 127 s on 16 vCPUs (AMD EPYC).", "search for sites between the caps, on the learned potential PET-OMat-S v1.0.0 (73 atoms): 96 s on 16 vCPUs (AMD EPYC).", "r²SCAN+rVV10 single points that steer the search in the DFT code, 25 runs (73 atoms): 10 to 23 s each on one H100.", "r²SCAN+rVV10 points that settle a saddle, and its search for lower states, in the DFT code, 12 runs (73 atoms): 31 to 104 s each on one H100.", "r²SCAN+rVV10 points that settle a minimum, and its search for lower states, in the DFT code, 2 runs (73 atoms): 53 to 58 s each on one H100.", "r²SCAN+rVV10 single point of a clean slab, with the search for lower states, in the DFT code (72 atoms): 60 s on 16 vCPUs (AMD EPYC).", "r²SCAN+rVV10 states of a free atom in the DFT code (1 atoms): 64 s on 8 vCPUs (AMD EPYC).", "r²SCAN+rVV10 single point of a clean slab, for its band edges, in the DFT code (72 atoms): 6 s on one H200.", "rev-vdW-DF2 relaxation of a clean slab, 2 runs (72 atoms): 23 to 64 s each on 16 vCPUs (AMD EPYC).", "rev-vdW-DF2 single point of a clean slab, with the search for lower states, in the DFT code (72 atoms): 39 s on 16 vCPUs (AMD EPYC).", "rev-vdW-DF2 states of a free atom in the DFT code (1 atoms): 44 s on 8 vCPUs (AMD EPYC).", "rev-vdW-DF2 points that settle a minimum, and its search for lower states, in the DFT code, 3 runs (73 atoms): 28 to 35 s each on one H100.", "rev-vdW-DF2 points that settle a saddle, and its search for lower states, in the DFT code, 2 runs (73 atoms): 42 to 67 s each on one H100.", "PBEsol relaxation of a clean slab, 2 runs (72 atoms): 12 to 44 s each on 16 vCPUs (AMD EPYC).", "PBEsol single point of a clean slab, with the search for lower states, in the DFT code (72 atoms): 54 s on 16 vCPUs (AMD EPYC).", "PBEsol states of a free atom in the DFT code (1 atoms): 22 s on 8 vCPUs (AMD EPYC).", "PBEsol points that settle a minimum, and its search for lower states, in the DFT code, 4 runs (73 atoms): 24 to 48 s each on one H100.", "PBEsol points that settle a saddle, and its search for lower states, in the DFT code, 3 runs (73 atoms): 25 to 37 s each on one H100.", "PBEsol single points that steer the search in the DFT code, 17 runs (73 atoms): 12 to 22 s each on one H100.", "HSE06+D3(BJ) single point of a clean slab, with the search for lower states, in the DFT code (72 atoms): 23 s on one H100.", "HSE06+D3(BJ) states of a free atom in the DFT code (1 atoms): 63 s on 8 vCPUs (AMD EPYC).", "HSE06+D3(BJ) single point of a clean slab, for its band edges, in the DFT code (72 atoms): 10 s on one H100.", "HSE06+D3(BJ) single points, with the search for lower states, in the DFT code (73 atoms): 63 s on one H100."]}